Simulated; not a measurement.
{"defect": "a vacancy of O", "place": "5.8 Å into the orthorhombic HfO₂ from interface 2, orthorhombic HfO₂(100) over amorphous Al₂O₃", "stack": "orthorhombic HfO₂(100) on amorphous Al₂O₃", "series": ["the O vacancy in a stack of orthorhombic HfO₂(100) on amorphous Al₂O₃, by its depth at interface 2, orthorhombic HfO₂(100) over amorphous Al₂O₃"], "model": "The clean cell has 285 atoms and is 11.3 × 11.3 Å in the plane. It repeats 13 Å of orthorhombic HfO₂ and 11 Å of amorphous Al₂O₃, with no vacuum. The periodic stack has 13 Å of orthorhombic HfO₂(100), at its own lattice, and 11 Å of amorphous Al₂O₃, with two abrupt interfaces and no hydrogen. The crystal's longest axis is normal to the interfaces, so it is polarised along them, and not across them. The glass was melted and quenched between the crystal's faces, with springs to keep the crystal whole, on the learned potential NEP89, and then annealed on the learned potential PET-MAD, while a restraint kept the layers from polarising along the normal. This one was chosen from 8 that r²SCAN relaxed, by their energies, gaps, built-in fields and odd coordinations. r²SCAN aged it by keeping whichever of 280 local disturbances lowered it, and relaxed its atoms and its period. It is one model of many possible local structures.", "method": "Plane-wave PAW DFT in our DFT code, with waves that fade out about a cutoff of 510 eV and end at 561, the one k-point (¼, ¼, ¼) and 0.01 eV of Gaussian smearing. The meta-GGA r²SCAN and the screened hybrid HSE06 each relaxed all the atoms, at a fixed lattice. The learned potential PET-MAD, which knows no charge, relaxed 34 starts near this site and proposed 2 forms. Rough neutral single points, and then the relaxed states' orbitals, suggested which charges could be stable with the Fermi level between about 0.0 and 6.2 eV on HSE06's scale below. No charge past ±4 was tried, nor past ±2 in a cell that differs from the clean one only by an O atom or an added H. r²SCAN relaxed the likeliest forms, and some that were built by rule, with the charge +2, +1, 0, −1 or −2. In each charge that it held, it also relaxed any new form among the lowest two that another learned potential found from those forms and 32 or more distortions. That search had two rounds, whose starts and forms are counted together, repeats included. The second had more and other distortions, and handed up to twice as many forms to r²SCAN. HSE06 relaxed the lowest of them and further starts, with the charge +2, +1, 0, −1 or −2. Each charge's lowest state was then solved again, in every functional, with a free spin and a search for lower electronic states. A charge counts only if it stays at the defect. Its periodic images are removed by this study's own solution of Komsa and Pasquarello's model, with a Gaussian charge and a fitted dipole between layers of calculated permittivity, lined up at the far atoms. As a check, HSE06 relaxed each state again in a cell of twice the area, without that search. A layer's band edges are calculated apart, in the same functional on a k-mesh, and lined up by the potential at its inner atoms. They are the bulk material's, and lack a thin layer's confinement, though a monolayer's are those of the lone sheet. A crystal's have r²SCAN's shift from spin–orbit coupling, which nothing else has, and a glass's lie in the tails of its bands. No energy has vibrations or temperature.", "known_errors": "Against 10 measured levels of dangling bonds at Si and SiC under SiO₂, HSE06 was 0.58 eV off on average (28% of the gap). That failed our check, as it did no better between like cases than predicting no change. On Si its +1/0 levels were on average 0.31 eV too low (28%), and its 0/−1 levels 0.13 eV too high (12%). On SiC those of a C adatom over a second-layer C, which may not be the measured centre, were 2.01 eV too high (62%). Against 46 measured levels of main-group defects in bulk crystals, placed in the middle of such stacks' channels, HSE06 gave a value for 43, and was 0.13 eV off on average (7% of the gap). That missed our marks, but beat predicting no change between like cases. Against 24 measured levels of transition metals placed likewise, HSE06 was 0.18 eV off on average (13% of the gap). That passed our check. Against 9 measured levels in insulators, which are less surely assigned, HSE06 gave a value for 7, and was 0.54 eV off on average (8% of the insulator's calculated gap), mostly too low. That missed our marks, but beat predicting no change between like cases. Against 36 measured valence offsets at insulators, HSE06 was 0.73 eV off on average (36% of their size), mostly too low. That missed our marks, but beat predicting no change between like cases. HSE06's isotropic hyperfine couplings were a median of 22% from 9 measured ones. That missed our marks, but beat predicting no change between like cases. This stack's HSE06 barrier for electrons from orthorhombic HfO₂ into amorphous Al₂O₃, as a mean over its interfaces, is 0.45 eV (164%) under the difference of their measured barriers on Si, and has the opposite sign, so which side's band edge is the higher is probably wrong here. A 4×4 k-mesh moved r²SCAN's formation energies of seven defects by up to 0.03 eV (about 1%) in a stack on Si that is 12 Å wide, and a Si vacancy's by 0.18 eV (about 5%) in one of 11 Å. The search for forms had one round unless the method says two, and it can miss a lower one, above all in a glass. After one round, a harder search put some charge over 0.1 eV lower in r²SCAN in 18 of 70 random defects, by 0.55 eV on average (19% of those formation energies) and up to 1.3. After two, a third round did so in 8 of 50 others, by 0.47 eV on average (23% of those formation energies) and up to 1.0. A state with fewer than two unpaired electrons had our DFT code's light search for lower electronic states, and its standard one lowered none of 180 such states. In 139 defects, VASP's r²SCAN levels on the same structures differed by 0.02 eV on average (0.8% of the first layer's HSE06 gap).", "notes": ["In HSE06 the valence band of amorphous Al₂O₃ reaches into the gap of orthorhombic HfO₂, to 0.56 eV, so a level or a Fermi level under that lies in that band."], "conventions": "Edges, levels and orbitals count from each functional's own valence edge of orthorhombic HfO₂, where that layer comes nearest to the defect. A formation energy has the Fermi level there, and exchanges atoms with O₂ molecules. Atoms keep their numbers in the clean stack. The near atoms' places count from the defect's centre, with z across the layers. Each is at its periodic image nearest that, so a bond may cross the cell's edge. An IAO charge is an atom's charge in our DFT code's intrinsic atomic orbitals. A distortion includes any shift of whole layers against each other, which so small a cell can exaggerate.", "the_site_in_the_clean_stack_in_HSE06": {"atoms": [{"atom": "O59", "bonds_angstrom": ["Hf 2.027", "Hf 2.107", "Hf 2.162"], "bond_angles_degrees": [105.9, 125.0, 129.0], "iao_charge": -0.78}], "distances_between_its_neighbours_angstrom": [3.41, 3.67, 3.78]}, "band_edges_eV": {"HSE06": {"orthorhombic HfO₂": {"valence": 0.0, "conduction": 6.03}, "amorphous Al₂O₃": {"valence": 0.56, "conduction": 6.0}}, "HISS": {"orthorhombic HfO₂": {"valence": 0.0, "conduction": 6.91}, "amorphous Al₂O₃": {"valence": 0.57, "conduction": 7.07}}, "TASK": {"orthorhombic HfO₂": {"valence": 0.0, "conduction": 5.81}, "amorphous Al₂O₃": {"valence": 0.66, "conduction": 6.78}}, "r²SCAN": {"orthorhombic HfO₂": {"valence": 0.0, "conduction": 4.89}, "amorphous Al₂O₃": {"valence": 0.61, "conduction": 4.98}}, "G₀W₀ from HSE06, in the bulk crystal, on HSE06's scale, with no like correction to the defect's levels": {"known_error": "G₀W₀'s edges aren't shown to be better than the hybrids'. It has no vertex terms or vibrations, its gap of Si is 1.41 eV, or 26% over the 1.12 measured at room temperature, and a start from r²SCAN made seven crystals' gaps 6 to 15% narrower.", "orthorhombic HfO₂": {"valence": -0.82, "conduction": 6.08}}}, "lowest held charges as the Fermi level rises through the gap of orthorhombic HfO₂": {"HSE06": ["+2", "+1", "0", "−2"], "HISS": ["+2", "+1", "0", "−2"], "TASK": ["+2", "+1", "0", "−2"], "r²SCAN": ["+2", "+1", "0", "−2"]}, "charge_transition_levels": [{"charges": "+2/+1", "eV": {"HSE06": 3.69, "HISS": 4.29, "TASK": 3.25, "r²SCAN": 2.88}, "against orthorhombic HfO₂": {"in the gap": ["HSE06", "HISS", "TASK", "r²SCAN"]}, "in_HSE06": {"both_charges_can_be_the_lowest": true, "mass_weighted_distortion_angstrom_root_u": 4.1, "from the edges of orthorhombic HfO₂, eV": {"over_valence": 3.69, "under_conduction": 2.35}, "from the edges of amorphous Al₂O₃, eV": {"over_valence": 3.12, "under_conduction": 2.31}, "at the fixed atoms of charge +2": {"vertical_level_eV": 4.95, "relaxation_energy_eV": 1.27}, "at the fixed atoms of charge +1": {"vertical_level_eV": 2.42, "relaxation_energy_eV": 1.27}, "eV in a cell of twice the area": 3.69}}, {"charges": "+1/0", "eV": {"HSE06": 4.14, "HISS": 4.8, "TASK": 3.77, "r²SCAN": 3.39}, "against orthorhombic HfO₂": {"in the gap": ["HSE06", "HISS", "TASK", "r²SCAN"]}, "in_HSE06": {"both_charges_can_be_the_lowest": true, "mass_weighted_distortion_angstrom_root_u": 3.7, "from the edges of orthorhombic HfO₂, eV": {"over_valence": 4.14, "under_conduction": 1.89}, "from the edges of amorphous Al₂O₃, eV": {"over_valence": 3.58, "under_conduction": 1.86}, "at the fixed atoms of charge +1": {"vertical_level_eV": 5.15, "relaxation_energy_eV": 1.01}, "at the fixed atoms of charge 0": {"vertical_level_eV": 3.06, "relaxation_energy_eV": 1.08}, "eV in a cell of twice the area": 4.13}}, {"charges": "0/−1", "eV": {"HSE06": 5.44, "HISS": 6.21, "TASK": 5.05, "r²SCAN": 4.57}, "against orthorhombic HfO₂": {"in the gap": ["HSE06", "HISS", "TASK", "r²SCAN"]}, "in_HSE06": {"both_charges_can_be_the_lowest": false, "mass_weighted_distortion_angstrom_root_u": 3.2, "from the edges of orthorhombic HfO₂, eV": {"over_valence": 5.44, "under_conduction": 0.59}, "from the edges of amorphous Al₂O₃, eV": {"over_valence": 4.88, "under_conduction": 0.56}, "at the fixed atoms of charge 0": {"vertical_level_eV": 6.23, "relaxation_energy_eV": 0.79}, "at the fixed atoms of charge −1": {"vertical_level_eV": 4.5, "relaxation_energy_eV": 0.94}, "eV in a cell of twice the area": 5.43}}, {"charges": "0/−2", "eV": {"HSE06": 5.39, "HISS": 6.17, "TASK": 5.02, "r²SCAN": 4.56}, "against orthorhombic HfO₂": {"in the gap": ["HSE06", "HISS", "TASK", "r²SCAN"]}, "in_HSE06": {"both_charges_can_be_the_lowest": true, "mass_weighted_distortion_angstrom_root_u": 8.1, "note": "The two charges differ in their bonds, so the distortion and any relaxation energy include that rebonding, which may have a barrier.", "from the edges of orthorhombic HfO₂, eV": {"over_valence": 5.39, "under_conduction": 0.64}, "from the edges of amorphous Al₂O₃, eV": {"over_valence": 4.83, "under_conduction": 0.61}, "eV in a cell of twice the area": 5.36}}, {"charges": "−1/−2", "eV": {"HSE06": 5.35, "HISS": 6.13, "TASK": 5.0, "r²SCAN": 4.54}, "against orthorhombic HfO₂": {"in the gap": ["HSE06", "HISS", "TASK", "r²SCAN"]}, "in_HSE06": {"both_charges_can_be_the_lowest": false, "mass_weighted_distortion_angstrom_root_u": 6.0, "note": "The two charges differ in their bonds, so the distortion and any relaxation energy include that rebonding, which may have a barrier.", "from the edges of orthorhombic HfO₂, eV": {"over_valence": 5.35, "under_conduction": 0.69}, "from the edges of amorphous Al₂O₃, eV": {"over_valence": 4.78, "under_conduction": 0.65}, "at the fixed atoms of charge −1": {"vertical_level_eV": 6.17, "relaxation_energy_eV": 0.82}, "at the fixed atoms of charge −2": {"vertical_level_eV": 4.43, "relaxation_energy_eV": 0.92}, "eV in a cell of twice the area": 5.3}}], "U = E(q+1) + E(q−1) − 2E(q), in eV, by q": {"+1": {"HSE06": 0.45, "HISS": 0.51, "TASK": 0.52, "r²SCAN": 0.51}, "0": {"HSE06": 1.3, "HISS": 1.41, "TASK": 1.28, "r²SCAN": 1.18}, "−1": {"HSE06": -0.09, "HISS": -0.08, "TASK": -0.05, "r²SCAN": -0.02}}, "charge_states": [{"charge": "+2", "formation_energy_eV": {"HSE06": -1.23, "HISS": -2.07, "r²SCAN": 0.62}, "in_HSE06": {"net_spin_moment_mu_B": 0, "atoms": [{"atom": "Hf29", "bonds_angstrom": {"O80": 2.024, "O67": 2.063, "O70": 2.095, "O90": 2.096, "O51": 2.097, "O78": 2.19}, "iao_charge": 1.54, "iao_charge_in_the_clean_stack": 1.56}, {"atom": "Hf24", "bonds_angstrom": {"O55": 2.026, "O64": 2.033, "O66": 2.07, "O72": 2.122, "O87": 2.14, "O71": 2.173}, "iao_charge": 1.55, "iao_charge_in_the_clean_stack": 1.56}, {"atom": "Hf20", "bonds_angstrom": {"O101": 1.969, "O93": 2.052, "O71": 2.055, "O89": 2.062, "O118": 2.214, "O65": 2.226}, "iao_charge": 1.53, "iao_charge_in_the_clean_stack": 1.57}], "distances_across_the_defect_angstrom": {"Hf24–Hf20": 3.81, "Hf29–Hf24": 4.09, "Hf29–Hf20": 4.19}, "largest_move_of_a_host_atom_angstrom": {"within 5 Å": 0.36, "beyond": 0.1}, "localised_orbitals": [{"eV": 4.78, "spin": "both", "filling": 0.0, "share_on_the_near_atoms": 0.84, "largest_shares": {"Hf29": 0.18, "Hf24": 0.17, "O71": 0.08, "O90": 0.07}}], "included_correction_for_periodic_images_eV": 0.18, "near_atoms_angstrom": {"O71": [-1.53, 1.42, -0.74], "Hf29": [1.32, -1.57, 0.99], "Hf24": [-0.06, 2.27, 0.62], "Hf20": [-1.35, -0.24, -1.95], "O89": [-0.89, -2.04, -1.05], "O90": [0.6, -0.21, 2.42], "O78": [2.46, -0.66, -0.64], "O93": [0.57, -0.11, -2.65], "O66": [-1.51, 1.39, 1.81], "O87": [1.15, 2.25, -1.15], "O51": [-0.51, -2.47, 1.48], "O55": [1.77, 1.98, 1.44], "O65": [-2.96, -0.68, -0.47], "Hf13": [2.32, 0.92, -2.14], "Hf25": [-2.35, -2.4, 0.54], "O67": [1.53, -3.03, -0.45], "Hf26": [-3.32, 0.86, 0.87], "O70": [3.03, -0.91, 2.0], "O64": [-0.73, 3.85, -0.46], "O118": [-1.63, 1.39, -3.42], "O80": [1.87, -3.14, 2.15], "O101": [-2.85, -0.86, -3.06], "O72": [-0.38, 3.67, 2.17]}}, "change of HSE06's formation energy in a cell of twice the area, eV": 0.0}, {"charge": "+1", "formation_energy_eV": {"HSE06": 2.45, "HISS": 2.22, "r²SCAN": 3.5}, "in_HSE06": {"net_spin_moment_mu_B": 1, "atoms": [{"atom": "Hf29", "bonds_angstrom": {"O67": 2.092, "O70": 2.111, "O51": 2.114, "O90": 2.118, "O80": 2.13, "O78": 2.208}, "iao_charge": 1.42, "iao_charge_in_the_clean_stack": 1.56}, {"atom": "Hf24", "bonds_angstrom": {"O55": 2.031, "O64": 2.079, "O66": 2.082, "O87": 2.138, "O71": 2.199, "O72": 2.204}, "iao_charge": 1.41, "iao_charge_in_the_clean_stack": 1.56}, {"atom": "Hf20", "bonds_angstrom": {"O101": 2.002, "O93": 2.057, "O71": 2.07, "O89": 2.085, "O65": 2.22, "O118": 2.25}, "iao_charge": 1.46, "iao_charge_in_the_clean_stack": 1.57}], "distances_across_the_defect_angstrom": {"Hf24–Hf20": 3.61, "Hf29–Hf24": 3.84, "Hf29–Hf20": 3.97}, "largest_move_of_a_host_atom_angstrom": {"within 5 Å": 0.17, "beyond": 0.05}, "hirshfeld_spins": {"Hf29": 0.28, "Hf24": 0.24, "Hf20": 0.15}, "hyperfine_couplings_MHz": [{"atom": "Hf29", "isotope": "Hf-177", "isotropic": 187.8, "principal_values": [174.1, 176.4, 213.0]}, {"atom": "Hf24", "isotope": "Hf-177", "isotropic": 108.3, "principal_values": [99.1, 100.7, 125.0]}, {"atom": "Hf20", "isotope": "Hf-177", "isotropic": 30.2, "principal_values": [23.8, 25.0, 41.8]}, {"atom": "O89", "isotope": "O-17", "isotropic": -13.9, "principal_values": [-22.1, -9.9, -9.8]}], "localised_orbitals": [{"eV": 2.84, "spin": "up", "filling": 1.0, "share_on_the_near_atoms": 0.89, "largest_shares": {"Hf29": 0.23, "Hf24": 0.19, "Hf20": 0.11, "O71": 0.07}}, {"eV": 4.93, "spin": "down", "filling": 0.0, "share_on_the_near_atoms": 0.85, "largest_shares": {"Hf29": 0.2, "Hf24": 0.18, "Hf20": 0.12, "O71": 0.06}}, {"eV": 5.86, "spin": "up", "filling": 0.0, "share_on_the_near_atoms": 0.57, "largest_shares": {"Hf29": 0.21, "Hf24": 0.07, "Hf20": 0.05, "Hf40": 0.04}}], "included_correction_for_periodic_images_eV": 0.04, "near_atoms_angstrom": {"Hf29": [1.25, -1.44, 0.93], "Hf24": [-0.06, 2.15, 0.58], "Hf20": [-1.31, -0.22, -1.84], "O71": [-1.7, 1.49, -0.73], "O90": [0.63, -0.25, 2.57], "O89": [-1.04, -2.16, -1.15], "O93": [0.58, -0.16, -2.65], "O78": [2.54, -0.67, -0.69], "O66": [-1.52, 1.37, 1.84], "O87": [1.14, 2.25, -1.18], "O51": [-0.53, -2.46, 1.45], "O55": [1.77, 1.96, 1.44], "O65": [-2.98, -0.69, -0.45], "Hf13": [2.31, 0.9, -2.13], "O67": [1.5, -2.97, -0.48], "Hf25": [-2.36, -2.42, 0.54], "Hf26": [-3.32, 0.87, 0.87], "O70": [3.01, -0.89, 1.96], "O64": [-0.72, 3.82, -0.46], "O118": [-1.6, 1.39, -3.39], "O80": [1.83, -3.1, 2.12], "O101": [-2.81, -0.83, -3.03], "O72": [-0.38, 3.64, 2.17]}}, "change of HSE06's formation energy in a cell of twice the area, eV": 0.0}, {"charge": "0", "formation_energy_eV": {"HSE06": 6.59, "HISS": 7.01, "r²SCAN": 6.89}, "in_HSE06": {"net_spin_moment_mu_B": 0, "atoms": [{"atom": "Hf29", "bonds_angstrom": {"O67": 2.112, "O51": 2.118, "O90": 2.13, "O70": 2.149, "O78": 2.228, "O80": 2.271}, "iao_charge": 1.32, "iao_charge_in_the_clean_stack": 1.56}, {"atom": "Hf24", "bonds_angstrom": {"O55": 2.032, "O66": 2.1, "O87": 2.138, "O64": 2.139, "O71": 2.209, "O72": 2.348}, "iao_charge": 1.29, "iao_charge_in_the_clean_stack": 1.56}, {"atom": "Hf20", "bonds_angstrom": {"O93": 2.055, "O101": 2.069, "O71": 2.079, "O89": 2.095, "O65": 2.255, "O118": 2.302}, "iao_charge": 1.37, "iao_charge_in_the_clean_stack": 1.57}], "distances_across_the_defect_angstrom": {"Hf24–Hf20": 3.41, "Hf29–Hf24": 3.6, "Hf29–Hf20": 3.74}, "largest_move_of_a_host_atom_angstrom": {"within 5 Å": 0.07, "beyond": 0.03}, "localised_orbitals": [{"eV": 3.39, "spin": "both", "filling": 1.0, "share_on_the_near_atoms": 0.89, "largest_shares": {"Hf29": 0.24, "Hf24": 0.21, "Hf20": 0.15, "O71": 0.05}}, {"eV": 5.99, "spin": "both", "filling": 0.0, "share_on_the_near_atoms": 0.63, "largest_shares": {"Hf29": 0.16, "Hf20": 0.08, "Hf25": 0.07, "Hf24": 0.06}}], "included_correction_for_periodic_images_eV": 0.0, "near_atoms_angstrom": {"Hf29": [1.16, -1.35, 0.86], "Hf24": [-0.06, 2.02, 0.53], "Hf20": [-1.25, -0.21, -1.76], "O71": [-1.8, 1.51, -0.73], "O90": [0.62, -0.27, 2.61], "O89": [-1.1, -2.22, -1.19], "O93": [0.58, -0.18, -2.68], "O78": [2.58, -0.68, -0.72], "O66": [-1.55, 1.37, 1.87], "O87": [1.15, 2.27, -1.21], "O51": [-0.53, -2.48, 1.44], "O55": [1.76, 1.95, 1.44], "O65": [-3.02, -0.71, -0.45], "Hf13": [2.3, 0.89, -2.12], "O67": [1.48, -2.95, -0.49], "Hf25": [-2.36, -2.43, 0.53], "Hf26": [-3.33, 0.86, 0.86], "O70": [2.96, -0.87, 1.92], "O64": [-0.72, 3.79, -0.47], "O118": [-1.59, 1.41, -3.37], "O101": [-2.78, -0.82, -3.01], "O80": [1.82, -3.12, 2.12], "O72": [-0.41, 3.64, 2.19]}}, "change of HSE06's formation energy in a cell of twice the area, eV": 0.0}, {"charge": "−1", "formation_energy_eV": {"HSE06": 12.03, "HISS": 13.22, "r²SCAN": 11.46}, "in_HSE06": {"net_spin_moment_mu_B": 1, "atoms": [{"atom": "Hf29", "bonds_angstrom": {"O90": 2.12, "O51": 2.131, "O67": 2.142, "O70": 2.255, "O78": 2.299, "O80": 2.386}, "iao_charge": 1.18, "iao_charge_in_the_clean_stack": 1.56}, {"atom": "Hf24", "bonds_angstrom": {"O55": 2.03, "O66": 2.117, "O87": 2.138, "O64": 2.165, "O71": 2.216, "O72": 2.423}, "iao_charge": 1.27, "iao_charge_in_the_clean_stack": 1.56}, {"atom": "Hf20", "bonds_angstrom": {"O93": 2.068, "O71": 2.079, "O89": 2.091, "O101": 2.093, "O65": 2.265, "O118": 2.362}, "iao_charge": 1.31, "iao_charge_in_the_clean_stack": 1.57}], "distances_across_the_defect_angstrom": {"Hf24–Hf20": 3.38, "Hf29–Hf24": 3.46, "Hf29–Hf20": 3.57}, "largest_move_of_a_host_atom_angstrom": {"within 5 Å": 0.18, "beyond": 0.06}, "hirshfeld_spins": {"Hf29": 0.28, "Hf25": 0.13, "Hf24": 0.1, "Hf20": 0.1}, "hyperfine_couplings_MHz": [{"atom": "Hf24", "isotope": "Hf-177", "isotropic": 55.3, "principal_values": [51.7, 53.8, 60.3]}, {"atom": "Hf29", "isotope": "Hf-177", "isotropic": -32.3, "principal_values": [-45.0, -32.0, -19.9]}, {"atom": "Hf20", "isotope": "Hf-177", "isotropic": -17.2, "principal_values": [-20.8, -18.4, -12.6]}, {"atom": "Hf25", "isotope": "Hf-177", "isotropic": -12.3, "principal_values": [-16.6, -15.8, -4.5]}], "localised_orbitals": [{"eV": 3.08, "spin": "up", "filling": 1.0, "share_on_the_near_atoms": 0.89, "largest_shares": {"Hf29": 0.24, "Hf24": 0.2, "Hf20": 0.15, "O71": 0.04}}, {"eV": 3.41, "spin": "down", "filling": 1.0, "share_on_the_near_atoms": 0.89, "largest_shares": {"Hf29": 0.25, "Hf24": 0.21, "Hf20": 0.17, "O71": 0.05}}, {"eV": 4.8, "spin": "up", "filling": 1.0, "share_on_the_near_atoms": 0.84, "largest_shares": {"Hf29": 0.25, "Hf25": 0.09, "Hf20": 0.09, "Hf24": 0.09}}, {"eV": 5.94, "spin": "down", "filling": 0.0, "share_on_the_near_atoms": 0.73, "largest_shares": {"Hf29": 0.14, "Hf20": 0.1, "Hf25": 0.09, "Hf24": 0.07}}], "included_correction_for_periodic_images_eV": 0.04, "near_atoms_angstrom": {"Hf29": [1.04, -1.31, 0.8], "Hf24": [-0.03, 1.97, 0.53], "Hf20": [-1.26, -0.24, -1.71], "O71": [-1.81, 1.5, -0.72], "O90": [0.59, -0.24, 2.58], "O93": [0.58, -0.21, -2.67], "O66": [-1.55, 1.39, 1.88], "O78": [2.63, -0.73, -0.76], "O89": [-1.16, -2.28, -1.25], "O87": [1.15, 2.3, -1.22], "O51": [-0.53, -2.6, 1.43], "O55": [1.75, 2.05, 1.49], "Hf13": [2.28, 0.86, -2.07], "O65": [-3.12, -0.71, -0.51], "O67": [1.45, -2.94, -0.52], "Hf25": [-2.33, -2.39, 0.52], "Hf26": [-3.32, 0.85, 0.86], "O70": [2.94, -0.86, 1.93], "O64": [-0.72, 3.78, -0.46], "O118": [-1.59, 1.42, -3.36], "O101": [-2.77, -0.82, -3.04], "O80": [1.83, -3.13, 2.12], "O72": [-0.43, 3.66, 2.22]}}, "change of HSE06's formation energy in a cell of twice the area, eV": -0.01}, {"charge": "−2", "formation_energy_eV": {"HSE06": 17.38, "HISS": 19.35, "r²SCAN": 16.0}, "in_HSE06": {"net_spin_moment_mu_B": 0, "atoms": [{"atom": "Hf29", "bonds_angstrom": {"O67": 2.137, "O51": 2.156, "O90": 2.156, "O78": 2.274, "O70": 2.277, "O80": 2.441}, "iao_charge": 1.11, "iao_charge_in_the_clean_stack": 1.56}, {"atom": "Hf24", "bonds_angstrom": {"O55": 2.061, "O87": 2.141, "O66": 2.153, "O71": 2.22, "O64": 2.502, "O90": 2.623}, "iao_charge": 1.06, "iao_charge_in_the_clean_stack": 1.56}, {"atom": "Hf20", "bonds_angstrom": {"O93": 2.072, "O71": 2.078, "O89": 2.082, "O101": 2.086, "O65": 2.267, "O118": 2.367}, "iao_charge": 1.28, "iao_charge_in_the_clean_stack": 1.57}, {"atom": "O72", "bonds_angstrom": {"Hf39": 2.013, "Hf35": 2.032, "Hf30": 2.183}, "bond_angles_degrees": [107.2, 114.5, 119.9], "iao_charge": -0.75, "iao_charge_in_the_clean_stack": -0.78}], "distances_across_the_defect_angstrom": {"Hf29–Hf24": 3.08, "Hf24–Hf20": 3.22, "Hf29–Hf20": 3.52}, "new_bonds_angstrom": {"Hf24–O90": 2.62}, "broken_bonds_angstrom": {"Hf24–O72": 2.88}, "largest_move_of_a_host_atom_angstrom": {"within 5 Å": 0.44, "beyond": 0.1}, "localised_orbitals": [{"eV": 3.04, "spin": "both", "filling": 1.0, "share_on_the_near_atoms": 0.9, "largest_shares": {"Hf24": 0.27, "Hf29": 0.24, "Hf20": 0.14}}, {"eV": 4.68, "spin": "both", "filling": 1.0, "share_on_the_near_atoms": 0.86, "largest_shares": {"Hf29": 0.2, "Hf24": 0.19, "Hf20": 0.07, "Hf13": 0.05}}, {"eV": 6.18, "spin": "both", "filling": 0.0, "share_on_the_near_atoms": 0.69, "largest_shares": {"Hf29": 0.2, "Hf24": 0.15, "Hf20": 0.07, "O90": 0.04}}], "included_correction_for_periodic_images_eV": 0.18, "near_atoms_angstrom": {"Hf24": [0.05, 1.62, 0.51], "Hf29": [1.06, -1.28, 0.72], "Hf20": [-1.28, -0.28, -1.72], "O71": [-1.79, 1.47, -0.73], "O90": [0.56, -0.08, 2.44], "O93": [0.56, -0.24, -2.68], "O87": [1.13, 2.3, -1.21], "O66": [-1.57, 1.44, 1.92], "O89": [-1.17, -2.31, -1.26], "O78": [2.7, -0.81, -0.78], "O51": [-0.51, -2.59, 1.42], "Hf13": [2.22, 0.8, -1.97], "O55": [1.73, 2.19, 1.57], "O65": [-3.15, -0.72, -0.52], "O67": [1.45, -2.96, -0.55], "Hf25": [-2.31, -2.39, 0.52], "Hf26": [-3.29, 0.86, 0.85], "O70": [2.93, -0.85, 1.93], "O64": [-0.74, 3.78, -0.47], "O118": [-1.6, 1.4, -3.36], "O80": [1.84, -3.13, 2.12], "O101": [-2.79, -0.84, -3.05], "O72": [-0.51, 3.78, 2.33], "Hf35": [-2.23, 3.13, 3.19], "Hf30": [-1.05, 5.32, 0.88], "Hf39": [1.07, 4.25, 3.48]}}, "change of HSE06's formation energy in a cell of twice the area, eV": -0.06, "higher_forms_without_the_electronic_search": {"r²SCAN": [{"eV_higher": 0.4, "net_spin_moment_mu_B": 0, "new_bonds_angstrom": {"Hf4–O93": 2.31, "Hf20–O121": 2.82}}, {"eV_higher": 0.54, "net_spin_moment_mu_B": 0, "new_bonds_angstrom": {"Hf24–O90": 2.29}}, {"eV_higher": 0.74, "net_spin_moment_mu_B": 0, "broken_bonds_angstrom": {"Hf13–O61": 2.9}}]}}], "to_add_to_HSE06's_formation_energies_eV": {"with O from orthorhombic HfO₂ that is in equilibrium with the element Hf": -5.42}, "agreement_of_the_functionals": {"formation_energies_of_one_sign": "4 of 5"}, "run_times": ["r²SCAN relaxation in our DFT code, 8 runs (284 to 285 atoms): 126 to 874 s each on 16 vCPUs (AMD EPYC, AMD EPYC 9755, Intel Xeon 6975P-C, Intel Xeon Platinum 8488C).", "search of the defect's forms with the learned potential PET-MAD, 2 runs (284 atoms): 127 to 182 s each on 16 vCPUs (Intel Xeon).", "r²SCAN single point with a search for lower states in our DFT code (285 atoms): 285 s on 16 vCPUs (AMD EPYC).", "r²SCAN rough single points on the proposed forms in our DFT code (284 atoms): 74 s on 16 vCPUs (Intel Xeon 6975P-C).", "relaxations with a learned potential, and not DFT, 10 runs (284 atoms): 4 to 18 s each on one shared H100.", "r²SCAN relaxation in our DFT code, 3 runs (284 atoms): 14 to 16 s each on one H100.", "r²SCAN single point with a search for lower states in our DFT code, 5 runs (284 atoms): 18 to 31 s each on one H100.", "HSE06 relaxation in our DFT code (285 atoms): 463 s on 32 vCPUs (AMD EPYC).", "HSE06 single point with a search for lower states in our DFT code (285 atoms): 61 s on one H200.", "HSE06 relaxation in our DFT code, 11 runs (284 to 570 atoms): 18 to 139 s each on one H100.", "HSE06 single point with a search for lower states in our DFT code, 13 runs (284 atoms): 55 to 196 s each on one H100.", "HISS single point with a search for lower states in our DFT code, 5 runs (284 atoms): 71 to 99 s each on one H100.", "HISS single point with a search for lower states in our DFT code (285 atoms): 80 s on one H200.", "TASK single point with a search for lower states in our DFT code, 5 runs (284 atoms): 19 to 31 s each on one H100.", "TASK single point with a search for lower states in our DFT code (285 atoms): 379 s on 16 vCPUs (AMD EPYC)."]}